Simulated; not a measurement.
{"formula": "Zr6FeSe2", "space_group": "P-62m", "property": "relaxed structure and formation energy", "method": {"name": "r²SCAN", "program": "dft", "known_error": "On magnetic metals in our tests, it missed measured formation enthalpies by 0.08 eV per atom and volumes by 2% on average. Its competing phases and elements may have used any of our builds. Put on one zero, their energies agreed within 0.13 meV per atom in nine of ten, but about one magnetic run in fifty ended in another state."}, "notes": ["A learned potential took the relaxation's first steps, and DFT finished it. No distortion of lower symmetry was looked for, except any that an order of spins or orbitals brings, so the crystal may be unstable against one.", "The hull is built from a list of measured and predicted phases of these elements, in the same method. Most of those were relaxed by a learned potential and then loosely by DFT, which in a few left the potential's cell as it was.", "In our tests the cohesive energies of 22 transition metals missed by 0.4 eV per atom on average, and a compound carries its elements' errors in proportion.", "The states at the Fermi level are averaged over about 0.1 eV.", "A label such as Zr1 counts that element's sites, in the structure's order.", "r²SCAN can give a metal moments that are too large, or that the real one lacks, and can choose the wrong order."], "caution": "Some of these results are doubtful; see the notes after them.", "values": {"formation_energy_eV_per_atom": -0.698, "energy_above_hull_meV_per_atom": 40, "cohesive_energy_eV_per_atom": 5.57, "band_gap_eV": 0.0, "states_at_fermi_level_per_eV_per_atom": 0.54, "unenhanced_sommerfeld_coefficient_mJ_per_K2_per_mol_of_atoms": 1.27, "density_g_per_cm3": 7.2, "volume_Å3_per_atom": 19.49, "magnetic_order": "ferromagnetic", "kind_of_order_is_decided_in_this_method": true, "net_moment_μB_per_formula_unit": 1.2, "dimensions_of_bonding": 3, "is_polar": false, "nearest_neighbours_Å": {"Zr–Fe": 2.58, "Zr–Se": 2.88}, "neighbours": {"Zr1": "4 Se at 2.88 Å, 8 Zr (2 at 3.10, 4 at 3.26 and 2 at 3.60 Å) and 1 Fe at 3.13 Å", "Zr2": "2 Fe at 2.58 Å (88° apart), 2 Se at 2.88 Å and 10 Zr at 3.10 to 3.60 Å", "Fe": "9 Zr (6 at 2.58 and 3 at 3.13 Å)", "Se": "9 Zr at 2.88 Å"}, "shortest_distances_of_other_pairs_Å": {"Fe–Fe": 3.6}, "lowest_mixture_of_other_formulas": [{"formula": "Zr2Se", "space_group": "Pnnm", "share_of_atoms": 0.667, "formation_energy_eV_per_atom": -1.058, "structure_is_from": "the Materials Project"}, {"formula": "ZrFe2", "space_group": "Fd-3m", "share_of_atoms": 0.167, "formation_energy_eV_per_atom": -0.199, "structure_is_from": "the Materials Project"}, {"formula": "Zr", "share_of_atoms": 0.167}], "energy_above_that_mixture_meV_per_atom": 40}, "structure": {"cell": {"a": 7.505, "c": 3.596}, "sites": [["Zr", "3f", 0.4165, 0, 0], ["Zr", "3g", 0.7537, 0, 0.5], ["Fe", "1a", 0, 0, 0], ["Se", "2d", "1/3", "2/3", 0.5]], "relaxed_in": "r²SCAN", "before_relaxation": {"source": "a calculated one from the Alexandria database", "space_group": "P-62m", "cell": {"a": 7.585, "c": 3.534}, "sites": [["Zr", "3f", 0.4131, 0, 0], ["Zr", "3g", 0.7532, 0, 0.5], ["Fe", "1a", 0, 0, 0], ["Se", "2d", "1/3", "2/3", 0.5]]}}, "notes_on_the_results": {"notes": ["Through its 4 Se, Zr1 shares edges with 8 Zr, and corners with 16 Zr (Zr–Se–Zr 69 to 141°). Through its 2 Se, Zr2 shares edges with 2 Zr, and corners with 12 Zr (Zr–Se–Zr 69 to 141°). That count leaves out Fe.", "The formation energy is relative to ω-Zr (lower in r²SCAN than its usual form), ferromagnetic bcc Fe and trigonal Se.", "Another structure of this formula, one from the Materials Project in space group Pnnm, lies 29 meV per atom below the crystal. That structure has a formation energy of −0.728 eV per atom and 20.3 Å³ per atom, and is listed with 36 atoms in its primitive cell. On its own mesh of k-points, that structure's gap is zero in r²SCAN (a full calculation may find another magnetic order, and a gap that differs by about 1 eV).", "The relaxed crystal is itself among the listed phases, one built by analogy with a form of Zr₆FeTe₂.", "A distortion to a lower symmetry shifts atoms by up to 0.04 Å, which is averaged out in the structure that is given."]}, "run_times": {"relaxation_and_ground_state": ["The learned potential PET-OMat, first guess at the structure, which DFT may not use (9 atoms): 8 s on 4 vCPUs (AMD EPYC).", "r²SCAN single point, 12 runs (9 atoms): from 15 s (297 k-points, light settings) to 54 s (686 k-points, spin-polarised) on 4 vCPUs (AMD EPYC), summing to 6.5 min.", "r²SCAN single point, 15 runs (spin-polarised): from 20 s (18 atoms, 150 k-points, light settings) to 4.5 min (36 atoms, 192 k-points) on 16 vCPUs (AMD EPYC), summing to 17 min.", "r²SCAN relaxation, 5 runs (spin-polarised): from 24 s (9 atoms, 275 k-points, 6 steps) to 5.3 min (36 atoms, 63 k-points, 8 steps) on 16 vCPUs (AMD EPYC), summing to 11 min.", "r²SCAN relaxation (9 atoms, 768 k-points, spin-polarised, 6 steps): 3.4 min on 16 vCPUs (AMD EPYC).", "r²SCAN single point with band energies (9 atoms, 540 k-points, bands at 222 k-points, spin-polarised): 48 s on 16 vCPUs (AMD EPYC).", "Together these used 9.0 vCPU-hours."]}}